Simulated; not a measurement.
{"formula": "Mg2SnSiN4", "space_group": "I-42m", "property": "Bader charges", "method": {"name": "r²SCAN, with Bader's analysis of the density", "program": "our DFT code", "known_error": "In our tests on over 100 crystals, our DFT code's and VASP's mean charges of an element differed by 0.01 e in the median, and by about 0.3 e at most, in perchlorates, where our DFT code's match a calculation with all the electrons."}, "notes": ["A Bader charge is not an oxidation state: in a salt it's usually smaller, and in an alloy it also counts how the atoms share the space.", "Our own script averages the atoms' charges, and gives any maximum of the density on a bond between two like atoms of a non-metal or metalloid to those atoms.", "The values leave out spin–orbit coupling.", "The remaining notes are on the crystal's structure and ground state.", "The gap in r²SCAN is typically 20 to 30% too narrow, by our tests."], "structure": {"cell": {"a": 4.511, "c": 9.482}, "sites": [["Mg", "4d", 0, 0.5, 0.25], ["Sn", "2a", 0, 0, 0], ["Si", "2b", 0, 0, 0.5], ["N", "8i", 0.2196, 0.2196, 0.3866]], "relaxed_in": "r²SCAN", "starting_structure": "a calculated one from the Alexandria database"}, "values": {"mean_charges_e": {"Mg": 1.69, "Sn": 1.95, "Si": 3.13, "N": -2.12}, "mean_basin_volumes_Å3": {"Mg": 5.1, "Sn": 14.2, "Si": 3.4, "N": 17.1}}, "ground_state": {"method": "r²SCAN", "program": "our DFT code", "energy_above_hull_meV_per_atom": 74, "magnetic_order": "none"}, "run_times": {"this_property": ["Our DFT code, r²SCAN single point with Bader charges (8 atoms, 400 k-points): 10 s on 4 vCPUs (AMD EPYC)."]}}